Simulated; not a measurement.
{"title": "Diffusion of B through NiSi, as an interstitial", "series": ["B in silicides, between the sites", "Light impurities in NiSi, between the sites"], "method": "Plane-wave PAW DFT in VASP 6.6.1, in a neutral periodic cell of the ideal crystal, of fixed size, with no spin–orbit coupling. The supercells have no spin, though PBEsol tested the guest's main structures for a moment. The learned potentials PET-MAD-S 1.6 and PET-OMat-S 1.0 proposed structures and shaped the optimiser's steps, and give none of the values. r²SCAN relaxed them with quicker settings: a coarse 2×2×2 k-mesh, a smearing of 0.2 eV, a cutoff of 400 eV, and softer PAW datasets, some with fewer semicore shells. Those also gave the guest's force constants, by central differences with the host held still. Its final energies are single points at 500 eV, with the recommended or harder datasets, on a 5×5×5 mesh in the coarse mesh's density (Harris's energy), extrapolated from a smearing of 0.1 eV to none. For those each structure was given any symmetry that it had within 0.1 Å, and stretched to those datasets' lattice, which was relaxed at 800 eV. r²SCAN+rVV10, PBEsol and RPBE gave single points at those structures on the coarse mesh, stretched to each one's own lattice (for r²SCAN+rVV10 only to first order, by the pressure), and take r²SCAN's correction for the mesh and its force constants. Each relaxed its own gases and elements.", "search": "Between them the potentials found 22 forms and tried 92 paths. r²SCAN's runs on those that could matter numbered 68 for single points, 4 for relaxations and 8 for searches for saddles. Each new saddle that converged was followed down to its ends. Twenty random cases were searched again, harder and from another seed but with the same potentials. They gave no path that was over 0.02 eV (1%) lower. The guest may push out a host atom that stays near, but the crystal has no other defect. In a real film, grain boundaries are often much faster than the lattice.", "definitions": "A migration barrier is the highest saddle of the lowest path found on which the guest can travel without end in those directions, over its lowest form. Directions are on the conventional cell's three axes. The diffusivity is a lone interstitial's, from harmonic transition-state theory for each hop found, summed over the crystal's network of them. It counts only the guest's own vibrations, and leaves out the host's, tunnelling, recrossing, expansion, melting and changes of phase. The theory fails where a barrier is under a few kT, and an error of 0.1 eV is 0.75 decades at 400 °C. The activation energy and D₀ are those of the tangent to ln D against 1/kT. The permeability is the interstitials' steady flux times a film's thickness, with 1 bar of each named gas on one side and no guest on the other. It assumes a dilute solution, surfaces in equilibrium with the gases, and that no compound of the guest forms, so under a reactive gas it's only a coefficient, to be scaled down to the guest's real activity. A relaxation volume is the defect's swelling of the crystal at a fixed shape: the rise in the cell's pressure times its volume, over the bulk modulus for an even scaling of the perfect crystal. A free crystal's can differ much where the crystal is anisotropic or its atoms shift under pressure, and a small one even in sign. The strain energy is roughly what the even swelling would release, and hasn't been taken off.", "known_errors": "The main method was set against measurements of B, C, N or O in compounds: 1 of its activation energies was off by 8% (0.17 eV too high). That had too few cases for a verdict. Any other quantity here is unchecked. In tests, a still finer mesh moved barriers by up to 0.04 eV (3%) in eight cases, harder datasets at 600 eV by up to 0.01 eV (1%) in six, and a self-consistent density by as much in five. The fine mesh's own correction can be 0.2 eV (about 10%), so the path that the coarse one chose may not be quite the lowest. The cell's size wasn't tested. Relaxation volumes come from the coarse mesh, and were up to 12% off for five interstitials, and probably about 20% for copper's vacancy, though one doubtful test gave 50%. A hop that seemed to lie well under the highest had only one single point, which can miss its top.", "doubts": ["Some of these results are doubtful; see the notes after them."], "host": {"name": "NiSi", "structure": "MnP type", "space_group": "Pnma (62)", "r²SCAN lattice constants, Å": [5.109, 3.343, 5.572], "r²SCAN bulk modulus, under a uniform stretch with no relaxation, GPa": 191, "supercell": "96 sites, about 11 Å or more from their images", "formation energy, eV per atom": {"r²SCAN": -0.48, "r²SCAN+rVV10": -0.49, "PBEsol": -0.59, "RPBE": -0.47}, "r²SCAN mean Bader charges, e": {"Ni": -0.55, "Si": 0.55}}, "traps": "In r²SCAN, the Ni vacancy binds this guest by 1.19 eV. In r²SCAN, the Si vacancy binds this guest by 2.45 eV. With vacancies in equilibrium, r²SCAN has at most about 10^-6 of the guests as interstitials at 400 °C. So a measured diffusivity would be that much lower, unless the guest moves faster with vacancies, which wasn't calculated. Such traps lower the effective diffusivity, but not the steady permeation by interstitials.", "values": {"migration barrier along [1 0 0], eV": {"static": {"r²SCAN": 0.95, "r²SCAN+rVV10": 0.98, "PBEsol": 1.03, "RPBE": 0.78}, "with zero-point energies": {"r²SCAN": 0.95, "r²SCAN+rVV10": 0.98, "PBEsol": 1.03, "RPBE": 0.78}}, "migration barrier within the (0 0 1) plane, eV": {"static": {"r²SCAN": 1.06, "r²SCAN+rVV10": 1.1, "PBEsol": 1.18, "RPBE": 0.95}, "with zero-point energies": {"r²SCAN": 1.05, "r²SCAN+rVV10": 1.08, "PBEsol": 1.16, "RPBE": 0.94}}, "migration barrier in all three dimensions, eV": {"static": {"r²SCAN": 1.09, "r²SCAN+rVV10": 1.13, "PBEsol": 1.2, "RPBE": 0.98}, "with zero-point energies": {"r²SCAN": 1.07, "r²SCAN+rVV10": 1.11, "PBEsol": 1.19, "RPBE": 0.97}}, "agreement": "r²SCAN, r²SCAN+rVV10, PBEsol and RPBE put the lowest static barrier from 0.78 to 1.03 eV, a spread of 26% of r²SCAN's value.", "diffusivity in the fastest direction": {"direction, in r²SCAN at 400 °C": "along [1 0 0]", "log₁₀ D, with D in m²/s": {"100 °C": {"r²SCAN": -18.9, "r²SCAN+rVV10": -19.4, "PBEsol": -20.0, "RPBE": -16.7}, "400 °C": {"r²SCAN": -13.2, "r²SCAN+rVV10": -13.5, "PBEsol": -13.8, "RPBE": -11.9}, "800 °C": {"r²SCAN": -10.5, "r²SCAN+rVV10": -10.7, "PBEsol": -10.9, "RPBE": -9.8}}, "activation energy at 400 °C, eV": {"r²SCAN": 0.95, "r²SCAN+rVV10": 0.99, "PBEsol": 1.03, "RPBE": 0.78}, "log₁₀ D₀ at 400 °C, with D₀ in m²/s": {"r²SCAN": -6.1, "r²SCAN+rVV10": -6.1, "PBEsol": -6.1, "RPBE": -6.1}}, "diffusivity in the slowest direction": {"direction, in r²SCAN at 400 °C": "along [0 0 1]", "log₁₀ D, with D in m²/s": {"100 °C": {"r²SCAN": -20.8, "r²SCAN+rVV10": -21.3, "PBEsol": -22.3, "RPBE": -19.3}, "400 °C": {"r²SCAN": -14.3, "r²SCAN+rVV10": -14.6, "PBEsol": -15.1, "RPBE": -13.5}, "800 °C": {"r²SCAN": -11.3, "r²SCAN+rVV10": -11.5, "PBEsol": -11.8, "RPBE": -10.8}}, "activation energy at 400 °C, eV": {"r²SCAN": 1.08, "r²SCAN+rVV10": 1.11, "PBEsol": 1.19, "RPBE": 0.97}, "log₁₀ D₀ at 400 °C, with D₀ in m²/s": {"r²SCAN": -6.2, "r²SCAN+rVV10": -6.2, "PBEsol": -6.2, "RPBE": -6.2}}, "log₁₀ of the permeability in the fastest direction, in atoms m⁻¹ s⁻¹": {"under B₂H₆ and H₂": {"100 °C": {"r²SCAN": -12.7, "r²SCAN+rVV10": -11.8, "PBEsol": -10.6, "RPBE": -9.0}, "400 °C": {"r²SCAN": 5.4, "r²SCAN+rVV10": 5.9, "PBEsol": 6.6, "RPBE": 7.5}, "800 °C": {"r²SCAN": 13.9, "r²SCAN+rVV10": 14.3, "PBEsol": 14.6, "RPBE": 15.2}}}}, "the lowest form, in r²SCAN": {"form": "The guest lies 1.92 Å from the nearest site, which is one of Si.", "guest's nearest atoms' distances, Å": {"Si": [2.09, 2.09, 2.12, 2.16], "Ni": [2.1, 2.23, 2.23, 2.29, 2.29, 2.39]}, "guest's Bader charge, e": -1.04, "guest's Bader volume, Å³": 8.9, "quanta of the guest's vibrations, meV": [47, 63, 66], "relaxation volume, Å³": 5.6, "strain energy of the fixed cell, eV": 0.02, "atoms around the guest (x y z from it, Å)": "Si 0.07 1.82 1.03; Si 0.07 -1.82 1.03; Ni -1.48 0.00 1.50; Si 2.12 0.00 -0.03; Si -0.69 0.00 -2.05; Ni 0.95 1.59 -1.23; Ni 0.95 -1.59 -1.23; Ni -1.55 1.58 -0.59; Ni -1.55 -1.58 -0.59; Ni 1.04 0.00 2.15; Si -3.25 0.00 0.02"}, "the highest saddle for travel along [1 0 0], in r²SCAN": {"on a hop in which": "the guest moves 2.14 Å", "form": "The guest lies 1.42 Å from the nearest site, which is one of Si.", "guest's nearest atoms' distances, Å": {"Si": [1.9, 1.96, 2.31], "Ni": [1.9, 2.05, 2.2]}, "guest's Bader charge, e": -1.24, "guest's Bader volume, Å³": 10.1, "quanta of the guest's vibrations across the path, meV": [74, 100], "relaxation volume, Å³": 9.4, "strain energy of the fixed cell, eV": 0.05, "atoms around the guest (x y z from it, Å)": "Si -1.35 -0.53 -1.22; Ni 0.69 1.73 -0.41; Si 1.69 -0.29 0.95; Ni 0.55 -1.95 -0.34; Ni -1.83 1.20 0.25; Si -0.24 1.34 1.87; Ni 0.63 -0.29 -2.42; Si -0.28 -2.04 1.89; Ni -2.00 -2.07 0.33; Ni -1.85 -0.35 2.42; Ni 0.72 -0.33 3.13; Si 2.31 1.39 -1.91; Si -1.06 3.06 -1.00; Ni 3.19 1.40 0.32"}, "the highest saddle for travel within the (0 0 1) plane, in r²SCAN": {"on a hop in which": "the guest moves 3.34 Å", "form": "The guest lies 0.71 Å from the nearest site, which is one of Si. Site with no atom of its own within 0.7 Å: Si (0.7 Å from the guest). An atom of Si (1.9 Å from the guest) lies off the sites, or shares one.", "guest's nearest atoms' distances, Å": {"Ni": [1.87, 2.16], "Si": [1.9, 2.2, 2.2]}, "guest's Bader charge, e": -0.88, "guest's Bader volume, Å³": 10.2, "quanta of the guest's vibrations across the path, meV": [37, 106], "relaxation volume, Å³": 9.0, "strain energy of the fixed cell, eV": 0.04, "atoms around the guest (x y z from it, Å)": "Ni 0.46 0.00 -1.81; Si -0.91 0.00 1.66; Ni -1.98 0.00 -0.88; Si 1.37 -1.67 -0.41; Si 1.37 1.67 -0.41; Ni 0.52 -1.73 1.79; Ni 0.52 1.73 1.79; Ni -2.12 -1.83 1.17; Ni -2.12 1.83 1.17; Si -1.17 -1.68 -2.25; Si -1.17 1.68 -2.25; Ni 2.99 0.00 -1.00; Si 2.15 0.00 2.42; Si -0.45 -3.37 0.52; Si -0.45 3.37 0.52"}, "path": {"about": "These hops can be repeated without end, with any steps between forms that differ by under 0.35 Å, which are taken to have no barrier and aren't listed. Energies here are r²SCAN's with the quicker settings, which can be 0.1 eV or more off, over form A, which is the lowest. A form with no energy wasn't fully relaxed in DFT, and its shape may be a learned potential's.", "forms": {"A": {"energy, eV": 0.0, "form": "The guest lies 1.92 Å from the nearest site, which is one of Si.", "guest's nearest atoms' distances, Å": {"Si": [2.09, 2.09, 2.12, 2.16], "Ni": [2.1, 2.23, 2.23, 2.29, 2.29, 2.39]}}, "B": {"energy, eV": 0.43, "form": "The guest lies 1.6 Å from the nearest site, which is one of Ni.", "guest's nearest atoms' distances, Å": {"Ni": [1.89, 1.91, 1.97], "Si": [1.99, 2.01, 2.22]}}}, "hops": [{"from": "A", "to": "B", "top, eV": null, "note": "No saddle was shown to join these forms. The path is a learned potential's or a straight one, which DFT checked only by single points."}, {"from": "B", "to": "A", "in which": "the guest moves 2.14 Å", "top, eV": 0.98}]}, "notes_on_the_results": {"doubts": ["The hop that limits travel in all three dimensions has no final energy, so that barrier is rougher.", "The barrier of a further direction rests on a hop that DFT checked only by single points, as no descent from a saddle confirmed it. Without that hop the quicker settings give 1.50 eV, in place of 1.12."]}, "run_times": ["a perfect crystal, relaxed in r²SCAN in VASP, 5 runs (1 to 12 atoms): 64 to 976 s each on 32 vCPUs (AMD EPYC, Intel Xeon).", "a perfect crystal, relaxed in PBEsol in VASP, 4 runs (1 to 12 atoms): 35 to 882 s each on 32 vCPUs (AMD EPYC, Intel Xeon).", "a perfect crystal, relaxed in RPBE in VASP, 4 runs (1 to 12 atoms): 33 to 1,000 s each on 32 vCPUs (AMD EPYC, Intel Xeon).", "a perfect crystal, relaxed in r²SCAN+rVV10 in VASP, 4 runs (1 to 12 atoms): 77 to 1,468 s each on 32 vCPUs (AMD EPYC, Intel Xeon).", "a reference gas, relaxed in r²SCAN in VASP, with its vibrations, 2 runs (2 to 8 atoms): 197 to 926 s each on 16 vCPUs (AMD EPYC).", "a reference gas, relaxed in PBEsol in VASP, with its vibrations, 2 runs (2 to 8 atoms): 195 to 347 s each on 16 vCPUs (AMD EPYC).", "a reference gas, relaxed in RPBE in VASP, with its vibrations, 2 runs (2 to 8 atoms): 90 to 338 s each on 16 vCPUs (AMD EPYC).", "a reference gas, relaxed in r²SCAN+rVV10 in VASP, with its vibrations, 2 runs (2 to 8 atoms): 550 to 2,376 s each on 16 vCPUs (AMD EPYC).", "single points in r²SCAN and r²SCAN+rVV10 in VASP, with Bader charges by critic2, and r²SCAN's levels on the fine mesh, 5 runs (96 to 97 atoms): 2,355 to 2,948 s each on 32 vCPUs (AMD EPYC).", "a PBEsol single point in VASP, on the coarse mesh, 5 runs (96 to 97 atoms): 379 to 637 s each on 16 vCPUs (AMD EPYC, Intel Xeon).", "a RPBE single point in VASP, on the coarse mesh, 5 runs (96 to 97 atoms): 451 to 1,561 s each on 16 vCPUs (AMD EPYC, Intel Xeon).", "a search for forms and paths with the learned potential PET-MAD-S 1.6, which only proposes structures (97 atoms): 906 s on 8 vCPUs (AMD EPYC).", "a search for forms and paths with the learned potential PET-OMat-S 1.0, which only proposes structures (97 atoms): 696 s on 8 vCPUs (AMD EPYC).", "the choice of the next runs, with any further paths from the learned potential PET-MAD-S 1.6, 18 runs: 2 to 49 s each on 4 vCPUs (AMD EPYC, Intel Xeon).", "a r²SCAN single point in VASP, to screen a proposed structure, 68 runs (97 atoms): 329 to 1,623 s each on 16 vCPUs (AMD EPYC, Intel Xeon).", "a r²SCAN relaxation in VASP, with the guest's force constants, 4 runs (97 atoms): 1,411 to 4,531 s each on 32 vCPUs (AMD EPYC).", "a r²SCAN search for a saddle in VASP, with the guest's force constants and a descent to its ends, 7 runs (97 atoms): 1,695 to 7,448 s each on 32 vCPUs (AMD EPYC, Intel Xeon).", "a r²SCAN search for a saddle in VASP, from an elastic band, with the guest's force constants and a descent to its ends (97 atoms): 5,678 s on 32 vCPUs (AMD EPYC).", "PBEsol single points in VASP, with and without spin, 2 runs (97 atoms): 1,013 to 1,604 s each on 16 vCPUs (AMD EPYC)."]}